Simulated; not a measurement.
{"formula": "Y2ScAs3", "space_group": "P-3m1", "property": "relaxed structure and formation energy", "method": {"name": "r²SCAN", "program": "dft", "known_error": "On compounds other than oxides and halides in our tests, it missed measured formation enthalpies by 0.06 eV per atom and volumes by 1.6% on average. Its competing phases and elements may have used one too. Put on one zero, their energies agreed within 0.13 meV per atom in nine of ten, but about one magnetic run in fifty ended in another state."}, "notes": ["A learned potential took the relaxation's first steps, and DFT finished it. No distortion of lower symmetry was looked for, except any that an order of spins or orbitals brings, so the crystal may be unstable against one.", "The hull is built from a list of measured and predicted phases of these elements, in the same method. Most of those were relaxed by a learned potential and then loosely by DFT, which in a few left the potential's cell as it was.", "In our tests the cohesive energies of 22 transition metals missed by 0.4 eV per atom on average, and a compound carries its elements' errors in proportion.", "The states at the Fermi level are averaged over about 0.1 eV.", "A label such as As1 counts that element's sites, in the structure's order.", "Our list of phases has no other structure of this formula, so none was compared."], "values": {"formation_energy_eV_per_atom": -1.726, "energy_above_hull_meV_per_atom": 15, "cohesive_energy_eV_per_atom": 5.21, "band_gap_eV": 0.0, "states_at_fermi_level_per_eV_per_atom": 0.09, "unenhanced_sommerfeld_coefficient_mJ_per_K2_per_mol_of_atoms": 0.21, "density_g_per_cm3": 5.32, "volume_Å3_per_atom": 23.28, "magnetic_order": "none", "dimensions_of_bonding": 3, "is_polar": false, "nearest_neighbours_Å": {"Sc–As": 2.78, "Y–As": 2.89}, "neighbours": {"Y": "6 As at 2.89 Å [YAs₆ octahedron]", "Sc": "6 As at 2.78 Å [ScAs₆ octahedron, angles 87 to 93°]", "As1": "6 Y at 2.89 Å", "As2": "3 Sc at 2.78 Å and 3 Y at 2.89 Å"}, "shortest_distances_of_other_pairs_Å": {"Y–Sc": 3.99}, "lowest_mixture_of_other_formulas": [{"formula": "YAs", "space_group": "Fm-3m", "share_of_atoms": 0.667, "formation_energy_eV_per_atom": -1.816, "structure_is_from": "the Materials Project"}, {"formula": "ScAs", "space_group": "Fm-3m", "share_of_atoms": 0.333, "formation_energy_eV_per_atom": -1.593, "structure_is_from": "the Materials Project"}], "energy_above_that_mixture_meV_per_atom": 15}, "structure": {"cell": {"a": 4.041, "c": 9.879}, "sites": [["Y", "2d", "1/3", "2/3", 0.3274], ["Sc", "1a", 0, 0, 0], ["As", "1b", 0, 0, 0.5], ["As", "2d", "1/3", "2/3", 0.8461]], "relaxed_in": "r²SCAN", "before_relaxation": {"source": "a calculated one from the Open Quantum Materials Database", "space_group": "P-3m1", "cell": {"a": 4.04, "c": 9.866}, "sites": [["Y", "2d", "1/3", "2/3", 0.3273], ["Sc", "1a", 0, 0, 0], ["As", "1b", 0, 0, 0.5], ["As", "2d", "1/3", "2/3", 0.8472]]}}, "notes_on_the_results": {"notes": ["Through its 6 As, Y shares edges with 9 Y and 3 Sc, and corners with 3 Y (Y–As–Y 180°) and 3 Sc. Through its 6 As, Sc shares edges with 6 Y and 6 Sc, and corners with 6 Y.", "The formation energy is relative to hcp Y (ferromagnetic in r²SCAN, unlike the real metal; the moments lower that metal by about 40 meV per Y atom), hcp Sc (ferromagnetic in r²SCAN, unlike the real metal; the moments lower that metal by about 40 meV per Sc atom) and black As (not its usual form).", "No lower state came from starting with parallel spins.", "Its electrons could fill whole bands, but these overlap the next by at least 0.78 eV."]}, "run_times": {"relaxation_and_ground_state": ["The learned potential PET-MAD, first guess at the structure, which DFT may not use (6 atoms): 17 s on 4 vCPUs (AMD EPYC).", "r²SCAN single point, 5 runs (6 atoms): from 9 s (72 k-points, spin-polarised) to 15 s (576 k-points) on 4 vCPUs (AMD EPYC), summing to 59 s.", "r²SCAN relaxation (6 atoms, 243 k-points, 4 steps): 15 s on 4 vCPUs (AMD EPYC).", "r²SCAN single point with band energies (6 atoms, 400 k-points, bands at 206 k-points): 22 s on 4 vCPUs (AMD EPYC).", "Together these used 7.5 vCPU-minutes."]}}